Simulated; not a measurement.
{"formula": "InGa3As4", "space_group": "P-43m", "property": "point defect", "of": {"defect": "Ga vacancy"}, "method": {"name": "HSE06 supercell at one k-point, with the atoms held where r²SCAN+rVV10 left them after a search in PBEsol, and corrected for its size", "program": "VASP 6.6.1, with our DFT code for the band gap and the permittivities, our DFT code for the step to the valence-band top, and pydefect 0.10.1 for the correction", "known_error": "This sort of defect wasn't checked systematically, but donors' levels deeper than 0.1 eV were 0.3 eV from measured ones on average, and anion vacancies' 0.5 eV. Any check of this hybrid's levels against measurement, here or in the notes, used r²SCAN's step from the supercell's highest filled level to the valence-band top. None was repeated with the hybrid's own step, which is used here. That step is calculated in our DFT code, and is taken to be the same in VASP."}, "notes": ["Charges from +3 to −3 were calculated, in a supercell of 48 atoms whose images lie 10.0 Å apart. There, at one mean-value k-point, away from Γ, VASP relaxed 32 defect structures with PBEsol, and then, with r²SCAN+rVV10, the best at each charge that the defect held. A relaxation stops, often at its first step in the second functional, once it is predicted to gain under 4 meV more in the first or 8 meV in the second, and that gain is counted. One that runs out of steps may have up to 50 meV left. The size correction (after Kumagai and Oba) uses a static permittivity of 14.3.", "At a charge of −1 or above, the vacancy's holes can bond the anions around it in many ways. So further starting structures brought those anions together, or moved one towards the empty site. The most promising new structures, if any, were also relaxed in r²SCAN+rVV10, and count where it finds them clearly lower. A still lower one isn't ruled out."], "caution": "Some of these results are doubtful; see the notes after them.", "values": {"host_band_gap_eV": 1.0, "stable_charges": [1, -2, -3], "further_charges_may_be_stable": true, "transition_levels": [{"charges": "+1/-2", "above_valence_band_eV": 0.61, "below_conduction_band_eV": 0.38}, {"charges": "-2/-3", "above_valence_band_eV": 0.66, "below_conduction_band_eV": 0.34}]}, "structure": {"cell": {"a": 5.757}, "sites": [["In", "1a", 0, 0, 0], ["Ga", "3c", 0, 0.5, 0.5], ["As", "4e", 0.2596, 0.2596, 0.2596]], "relaxed_in": "r²SCAN+rVV10", "starting_structure": "an ordered model of a disordered alloy, made by putting other elements into a structure from the Materials Project or the Crystallography Open Database and relaxing it with the learned potential PET-OMat"}, "ground_state": {"method": "r²SCAN+rVV10", "program": "our DFT code", "energy_above_hull_meV_per_atom": 20, "magnetic_order": "none"}, "notes_on_the_results": {"notes": ["VASP then ran HSE06 on seven of the defect's structures and on the perfect cell, with the atoms held. Those are the states that were stable in r²SCAN or might become so, and the hybrid hasn't tested any other charge. The valence-band top is the perfect cell's highest level, moved by HSE06's own step from its k-point to the true top, and the gap of 1.0 eV is HSE06's by our DFT code. The step from the perfect cell's highest filled level to the valence-band top is 0.69 eV, by two HSE06 runs in our DFT code on r²SCAN+rVV10's structures: the perfect supercell at its one k-point, and the crystal's own cell on a k-mesh. Having only one k-point shifts that level, usually downwards through the exact exchange, and counting the step from it cancels that error.", "A hybrid can put a charge's structures and spins in another order than r²SCAN+rVV10 does, and tends to favour bonds between anions. So any other one that r²SCAN+rVV10 had relaxed was to be repeated too, if by r²SCAN+rVV10's differences of energy it would come within 0.2 eV of being stable in HSE06, or within 0.8 eV where it has more such bonds than r²SCAN+rVV10's choice. That added one run, at a charge of −1, but that changes none of the stable states.", "As the Fermi level rises through the gap, the defect's charge goes from +1 to −2, then −3. (+1/−2) lies 0.61 eV above the valence-band top and 0.38 eV below the conduction-band bottom. It takes more than one electron at once (negative U), and there the charge 0 lies 0.21 eV higher and −1 lies 0.06 eV higher. (−2/−3) lies 0.66 eV above the valence-band top and 0.34 eV below the conduction-band bottom.", "Counting from the valence-band top, the study from r²SCAN+rVV10's energies, in the same gap, has (+1/−1) at 0.46 eV; (−1/−2) at 0.48 eV; (−2/−3) at 0.64 eV.", "At a charge of −3, its 4 nearest As (at first 2.46 Å away) move about 0.25 Å inwards. At a charge of −2, with one unpaired electron and 61% of the atoms' spin on four As, its 4 nearest As (at first 2.46 Å away) move about 0.2 Å inwards. At a charge of +1, one As atom nearby moves 2.4 Å, into the empty site, and then has 3 As at 2.47 to 2.53 Å.", "At a charge of +1 it has in effect become As on Ga's site beside a vacancy of As. No barrier to that change was calculated, so a plain vacancy may persist, with other levels. Only the nearest neighbours are listed, so longer bonds may be left out.", "The remaining notes are on the crystal's structure and ground state.", "At its size, the gap in r²SCAN+rVV10 is typically 20 to 40% too narrow, by our tests, and can be under half the real one."]}, "run_times": {"this_property": ["Our DFT code, r²SCAN single point, 2 runs (8 atoms): 5 s (54 k-points) and 7 s (256 k-points) on 4 vCPUs (AMD EPYC).", "Our DFT code, r²SCAN single point with band energies, 3 runs (8 atoms): from 5 s (128 k-points, bands at 2 k-points) to 11 s (128 k-points, bands at 48 k-points) on 4 vCPUs (AMD EPYC), summing to 21 s.", "Our DFT code, HSE06 single point with band energies (8 atoms, 5×5×5 k-mesh, bands at 1 k-point): 36 s on 16 vCPUs (AMD EPYC).", "Our DFT code, r²SCAN DFPT Γ-point phonons, permittivity and Born charges with their ground state (8 atoms, 256 k-points, further k-points of its own for the field's response): 33 s on 16 vCPUs (AMD EPYC).", "pydefect, finite-size charge corrections, 42 runs: 2 to 3 s each on 4 vCPUs, summing to 94 s.", "Our DFT code, HSE06 single point of the perfect supercell for the step to the valence-band top (48 atoms, 1 k-point): 16 s on 16 vCPUs (Intel Xeon).", "Our DFT code, HSE06 single point with band edges for the step to the valence-band top (8 atoms, 125 k-points): 12 s on 16 vCPUs (Intel Xeon).", "Its runs, timed or not, include those on the perfect crystal, and the semilocal search for the defect's structures."]}}